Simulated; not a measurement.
{"material": "amorphous SiO₂/largely crystalline HfO₂ with an oxide layer of 50% Dy and 50% Sr", "family": "dipole layers between amorphous silica and largely crystalline hafnia", "design": {"dopant": "Dy", "codopant": "Sr", "share": 50}, "added_cations_1e14_per_cm2": {"Dy": 3.63, "Sr": 3.63}, "method": "Learned potentials made this structure. NEP89 quenched the two films, and PET-MAD relaxed them, and then, with every mass set to 25 u, melted the middle of the stack at 5000 K, held it at 3200 K for 4.5 ps, cooled it to 1400 K in 9 ps and then to 100 K, and relaxed it. r²SCAN in our DFT code at 500 eV (PAW, Γ point, dipole correction) then relaxed it for up to 12 steps, towards 0.12 eV/Å. Atoms tagged 0 stayed where the potentials put them, and those tagged 2 moved as one body. The undoped stacks' and crystalline oxides' values were calculated beforehand in our DFT code, with the same PAW files. A threshold shift is the vacuum step of a blank, which is the same stack with a layer of HfO₂, less this stack's. The learned potential is poor for open 4f shells, so it melted Y in place of Dy, and only the DFT relaxation tells the two apart. There Dy is trivalent, with its 4f electrons held in the core, so their levels are left out of the gap.", "check_against_measurements": "This method missed its check: for six elements, differences between mean shifts were 0.32 V off, where 0.25 was allowed and predicting no change gives 0.44. That supports a large change's direction, and not its size. The other quantities are unchecked. Measured with Dy alone, in other stacks: about −0.25 V from a 1 nm cap, of which an unknown share reached the interface (Van Elshocht et al., Journal of Vacuum Science and Technology B 27, 209, 2009). Measured with Sr alone, in other stacks: the most negative of five caps of unknown dose (Kirsch et al., Applied Physics Letters, 2008), whose shifts were 0.25 to 0.6 V in size (Sivasubramani et al., VLSI Symposium 2007).", "limits": "There is no silicon channel, gate metal or fixed charge, and the layer was put at the interface by hand. The potentials have no explicit long-range electrostatics. PET-MAD's energies favour large dipoles more than r²SCAN's do, so it probably exaggerates differences between layers. The slab's free faces can set its gap. The melt's height is fixed by an assumed volume for each oxide, which the added thickness mostly repeats.", "note": "This is one small glass. Its step scatters from glass to glass by 0.6 to 1.2 V, depending on the layer, so only the mean of many is a prediction. A state's shares are as our DFT code divides it among the atoms, and another division would give other shares.", "caution": "Some of these results are doubtful; see the notes after them.", "zero_of_the_shifts": "The blank only adds HfO₂ to HfO₂, which should shift nothing, yet its vacuum step lies 0.26 ± 0.05 V from that of the stack with no layer, for an unknown cause. So the zero of these shifts is unsure by about that much, and those from the blank were mostly more negative than the measured ones.", "threshold_shift_of_all_cells_V": {"mean": -0.905, "standard_error": 0.085, "cells": 127, "mean_from_the_stack_with_no_layer": -0.65}, "r2SCAN": {"vacuum_step_hafnia_less_silica_eV": -1.417, "slab_gap_eV": 4.119, "highest_filled_state_shares": {"Si": 0.01, "O": 0.94, "Hf": 0.01, "Dy": 0.0, "Sr": 0.04}, "lowest_empty_state_shares": {"Si": 0.0, "O": 0.4, "Hf": 0.59, "Dy": 0.01, "Sr": 0.0}, "threshold_shift_V": 0.024, "largest_force_left_eV_per_angstrom": 0.093, "dopants": {"Dy": {"effective_coordination_number": 4.79, "oxygen_bond_angstrom": 2.217, "share_of_its_oxygens_on_Si": 0.29, "share_of_its_oxygens_on_Hf": 0.65}, "Sr": {"effective_coordination_number": 6.12, "oxygen_bond_angstrom": 2.638, "share_of_its_oxygens_on_Si": 0.59, "share_of_its_oxygens_on_Hf": 0.55}}, "Si_O_Si_bridges": 43, "oxygens_on_one_Si": 11, "O_O_bonds": 0}, "structure_from_the_learned_potentials": {"cell_angstrom": [10.5, 10.5, 29.0], "elements": "Si O O O O O O O O O Si Si O Si O O O O O Si O O Si Si Si O O Si O O O O O Si Si Si Si O O O Si O Si O O Si O Si O O O O O O O Si Si O O Si O Si Si O O Si O O O O O Si Hf Hf O Hf Hf O O O Hf O Hf O O O O O O O O O O O Hf Hf O O O O O O O O O O O Hf O O O Hf O Hf Hf O Hf O O Hf O Hf Hf O O Hf O O Hf O O Hf Hf O Hf O O O Hf O Hf O O Hf O O Dy O Dy Sr O O O Sr Sr Dy Dy O O Sr O O", "tags": "010010000000111110100001100110100011110101010110101010110010011000011110111212122212222222211122112221121221121212111212122211122111212111121221111111111111111111", "positions_angstrom": [[1.001, 0.464, 6.274], [0.363, 9.78, 10.501], [0.733, 9.462, 5.647], [10.414, 1.648, 5.932], [3.636, 5.904, 15.232], [9.079, 9.995, 8.611], [3.467, 5.588, 7.486], [7.79, 6.24, 5.286], [2.524, 7.428, 5.661], [0.857, 7.606, 7.599], [3.625, 1.691, 6.738], [9.263, 5.832, 5.869], [6.504, 2.669, 12.55], [2.462, 1.733, 13.292], [4.111, 1.696, 12.732], [9.95, 3.792, 11.157], [4.625, 9.72, 10.115], [1.061, 4.887, 7.836], [6.06, 2.857, 15.128], [0.24, 6.236, 8.229], [2.949, 3.075, 7.224], [9.174, 3.035, 7.966], [0.988, 7.881, 5.996], [9.294, 5.293, 10.691], [2.885, 4.193, 11.299], [4.939, 6.402, 5.338], [7.831, 2.153, 5.908], [6.98, 3.551, 13.923], [10.39, 6.161, 9.817], [4.55, 7.909, 7.418], [5.077, 1.81, 10.288], [6.599, 3.22, 7.966], [0.977, 0.293, 7.88], [2.572, 4.368, 8.098], [9.505, 2.245, 10.856], [10.496, 0.133, 9.146], [0.259, 10.397, 12.012], [7.19, 9.101, 10.49], [10.41, 6.859, 5.276], [1.633, 0.516, 12.52], [3.802, 6.824, 6.453], [8.028, 2.308, 10.174], [9.294, 2.764, 6.342], [8.07, 4.827, 9.697], [5.089, 1.95, 6.07], [5.62, 8.552, 10.724], [2.726, 4.183, 9.681], [7.906, 3.385, 8.943], [8.571, 3.294, 14.16], [3.947, 0.714, 7.971], [2.098, 2.961, 11.999], [9.305, 6.053, 7.493], [10.492, 1.64, 9.739], [6.349, 5.993, 7.448], [2.429, 5.54, 12.066], [5.093, 2.548, 11.749], [7.565, 9.588, 8.942], [6.233, 4.165, 5.511], [10.209, 9.285, 13.081], [6.339, 5.727, 5.841], [6.504, 0.295, 8.716], [4.989, 0.551, 9.245], [0.635, 8.613, 14.318], [2.498, 0.951, 5.826], [7.126, 8.416, 7.923], [6.422, 2.822, 6.379], [9.533, 4.225, 5.616], [9.049, 6.012, 12.087], [5.563, 7.242, 9.738], [1.599, 2.674, 14.394], [9.639, 1.167, 12.097], [5.906, 7.376, 8.153], [1.596, 2.226, 19.601], [9.041, 3.501, 19.327], [7.999, 3.04, 17.581], [8.87, 7.072, 23.295], [5.348, 7.879, 19.493], [1.866, 8.327, 21.711], [7.325, 0.384, 16.163], [1.869, 0.352, 21.906], [3.618, 9.739, 22.194], [5.368, 8.327, 21.713], [5.162, 3.339, 19.626], [0.122, 5.923, 23.719], [3.618, 3.116, 23.666], [8.869, 5.6, 21.909], [0.119, 8.362, 23.668], [5.367, 3.076, 21.709], [7.114, 3.115, 23.665], [7.118, 8.365, 23.67], [3.62, 0.676, 23.719], [2.051, 3.508, 18.236], [5.34, 6.851, 17.538], [8.128, 6.544, 16.222], [3.619, 4.488, 22.194], [0.119, 9.737, 22.197], [4.308, 1.056, 16.913], [0.474, 7.087, 19.172], [0.119, 3.114, 23.664], [7.118, 0.675, 23.724], [1.869, 3.077, 21.71], [3.976, 8.821, 15.731], [3.654, 1.929, 19.979], [3.619, 5.925, 23.722], [1.647, 5.899, 17.155], [8.868, 8.327, 21.713], [5.37, 0.351, 21.905], [2.64, 10.244, 16.235], [9.317, 5.218, 18.141], [5.368, 5.602, 21.906], [6.919, 8.49, 14.544], [7.118, 9.738, 22.199], [3.615, 4.623, 20.085], [1.87, 7.072, 23.293], [4.349, 0.434, 18.842], [10.177, 1.903, 19.217], [8.753, 8.42, 19.666], [8.868, 0.351, 21.91], [5.302, 3.844, 17.682], [5.369, 1.822, 23.293], [7.082, 4.181, 19.956], [8.868, 1.823, 23.294], [5.368, 7.072, 23.295], [7.117, 5.926, 23.719], [3.663, 9.42, 20.09], [6.437, 1.982, 16.93], [7.188, 9.484, 20.103], [0.119, 0.675, 23.72], [1.87, 1.824, 23.293], [0.038, 9.53, 20.077], [0.353, 4.304, 20.091], [1.769, 8.764, 19.34], [7.117, 4.488, 22.194], [9.112, 8.488, 17.679], [0.12, 4.488, 22.194], [3.063, 0.736, 14.587], [7.209, 7.019, 19.313], [3.26, 7.086, 19.091], [10.104, 6.788, 17.13], [1.871, 5.602, 21.903], [1.87, 5.416, 19.132], [3.615, 8.366, 23.665], [8.868, 3.077, 21.711], [3.451, 7.124, 16.78], [0.775, 9.894, 15.348], [6.016, 1.58, 18.946], [7.035, 8.669, 16.63], [5.432, 9.309, 18.178], [3.69, 6.846, 13.284], [0.408, 4.492, 13.346], [5.157, 8.226, 12.219], [6.623, 5.126, 13.827], [4.498, 4.043, 11.563], [3.373, 3.518, 16.05], [9.48, 1.211, 15.01], [8.017, 6.782, 13.978], [7.042, 5.33, 17.686], [10.278, 7.364, 14.998], [1.95, 8.536, 17.324], [5.302, 10.276, 13.974], [2.192, 0.368, 18.407], [2.017, 8.053, 13.747]]}, "structure_after_r2SCAN": {"cell_angstrom": [10.5, 10.5, 29.0], "elements": "Si O O O O O O O O O Si Si O Si O O O O O Si O O Si Si Si O O Si O O O O O Si Si Si Si O O O Si O Si O O Si O Si O O O O O O O Si Si O O Si O Si Si O O Si O O O O O Si Hf Hf O Hf Hf O O O Hf O Hf O O O O O O O O O O O Hf Hf O O O O O O O O O O O Hf O O O Hf O Hf Hf O Hf O O Hf O Hf Hf O O Hf O O Hf O O Hf Hf O Hf O O O Hf O Hf O O Hf O O Dy O Dy Sr O O O Sr Sr Dy Dy O O Sr O O", "tags": "010010000000111110100001100110100011110101010110101010110010011000011110111212122212222222211122112221121221121212111212122211122111212111121221111111111111111111", "positions_angstrom": [[1.001, 0.464, 6.274], [0.408, 9.732, 10.443], [0.733, 9.462, 5.647], [10.414, 1.648, 5.932], [3.798, 5.711, 14.955], [9.079, 9.995, 8.611], [3.467, 5.588, 7.486], [7.79, 6.24, 5.286], [2.524, 7.428, 5.661], [0.857, 7.606, 7.599], [3.625, 1.691, 6.738], [9.263, 5.832, 5.869], [6.576, 2.655, 12.378], [2.482, 1.67, 13.218], [4.159, 1.701, 12.732], [9.997, 3.755, 11.118], [4.636, 9.711, 10.104], [1.061, 4.887, 7.836], [6.241, 2.544, 14.902], [0.24, 6.236, 8.229], [2.949, 3.075, 7.224], [9.174, 3.035, 7.966], [0.988, 7.881, 5.996], [9.342, 5.245, 10.658], [2.889, 4.14, 11.263], [4.939, 6.402, 5.338], [7.831, 2.153, 5.908], [7.112, 3.403, 13.781], [10.414, 6.154, 9.811], [4.55, 7.909, 7.418], [5.04, 1.816, 10.247], [6.599, 3.22, 7.966], [0.977, 0.293, 7.88], [2.572, 4.368, 8.098], [9.531, 2.209, 10.836], [10.503, 0.115, 9.134], [0.286, 10.336, 11.956], [7.208, 9.099, 10.482], [10.41, 6.859, 5.276], [1.671, 0.442, 12.463], [3.802, 6.824, 6.453], [8.055, 2.288, 10.152], [9.294, 2.764, 6.342], [8.079, 4.82, 9.701], [5.089, 1.95, 6.07], [5.645, 8.557, 10.702], [2.755, 4.133, 9.658], [7.906, 3.385, 8.943], [8.71, 3.224, 13.993], [3.947, 0.714, 7.971], [2.132, 2.888, 11.945], [9.305, 6.053, 7.493], [10.517, 1.621, 9.714], [6.349, 5.993, 7.448], [2.397, 5.488, 11.988], [5.111, 2.538, 11.705], [7.565, 9.588, 8.942], [6.233, 4.165, 5.511], [10.266, 9.168, 12.97], [6.339, 5.727, 5.841], [6.504, 0.295, 8.716], [4.985, 0.542, 9.232], [0.742, 8.493, 14.14], [2.498, 0.951, 5.826], [7.126, 8.416, 7.923], [6.422, 2.822, 6.379], [9.533, 4.225, 5.616], [9.109, 5.953, 12.056], [5.57, 7.234, 9.737], [1.584, 2.585, 14.32], [9.667, 1.093, 12.042], [5.906, 7.376, 8.153], [1.914, 1.972, 19.305], [9.36, 3.248, 18.993], [8.345, 2.792, 17.24], [9.195, 6.785, 23.002], [5.574, 7.563, 19.194], [2.192, 8.039, 21.417], [7.695, 0.186, 15.971], [2.195, 0.065, 21.612], [3.944, 9.452, 21.901], [5.694, 8.04, 21.419], [5.474, 3.067, 19.342], [0.447, 5.635, 23.425], [3.944, 2.828, 23.372], [9.194, 5.313, 21.616], [0.444, 8.075, 23.374], [5.693, 2.789, 21.416], [7.44, 2.827, 23.372], [7.444, 8.078, 23.377], [3.946, 0.388, 23.426], [2.395, 3.238, 17.944], [5.528, 6.507, 17.322], [8.41, 6.394, 16.04], [3.945, 4.2, 21.901], [0.444, 9.45, 21.904], [4.676, 0.745, 16.639], [0.766, 6.797, 18.966], [0.445, 2.827, 23.37], [7.443, 0.388, 23.43], [2.195, 2.79, 21.416], [4.099, 8.599, 15.501], [3.96, 1.66, 19.668], [3.945, 5.638, 23.428], [1.906, 5.624, 16.901], [9.194, 8.04, 21.419], [5.696, 0.064, 21.612], [2.763, 9.992, 16.052], [9.633, 4.97, 17.862], [5.693, 5.314, 21.613], [7.005, 8.327, 14.461], [7.444, 9.45, 21.906], [3.933, 4.358, 19.798], [2.196, 6.785, 22.999], [4.684, 0.153, 18.552], [10.512, 1.666, 18.785], [9.063, 8.169, 19.4], [9.193, 0.063, 21.617], [5.628, 3.567, 17.411], [5.695, 1.535, 23.0], [7.405, 3.92, 19.65], [9.194, 1.536, 23.001], [5.694, 6.785, 23.002], [7.443, 5.639, 23.426], [3.98, 9.14, 19.8], [6.73, 1.736, 16.699], [7.556, 9.288, 19.809], [0.445, 0.388, 23.426], [2.196, 1.537, 22.999], [0.354, 9.283, 19.808], [0.684, 3.991, 19.802], [2.05, 8.48, 19.095], [7.443, 4.201, 21.901], [9.499, 8.297, 17.445], [0.445, 4.201, 21.9], [3.098, 0.714, 14.549], [7.486, 6.811, 18.986], [3.502, 6.826, 18.834], [10.438, 6.592, 16.889], [2.197, 5.315, 21.609], [2.166, 5.141, 18.863], [3.94, 8.079, 23.371], [9.194, 2.789, 21.417], [3.683, 6.881, 16.515], [0.88, 9.724, 15.228], [6.339, 1.304, 18.695], [7.431, 8.544, 16.49], [5.73, 9.002, 17.903], [3.759, 6.784, 13.092], [0.467, 4.506, 13.326], [5.224, 8.225, 12.198], [6.675, 4.958, 13.836], [4.502, 4.039, 11.564], [3.691, 3.244, 15.735], [9.854, 1.359, 15.158], [8.052, 6.609, 13.872], [7.337, 5.106, 17.427], [10.524, 7.149, 14.785], [2.076, 8.218, 17.076], [5.471, 10.199, 13.96], [2.496, 0.085, 18.128], [2.151, 8.052, 13.541]]}, "notes_on_the_results": {"known_limit": "Where our DFT code holds a lanthanide's 4f shell in the core, it uses pslibrary's PAW files with an added f projector. That projector was set by agreement with VASP, so a repeat in VASP isn't wholly independent. "}, "run_times": ["melt and quench of 2 cells with the learned potential PET-MAD, 64 runs (162 atoms): 2,756 to 5,917 s each on 4 vCPUs (AMD EPYC, Intel Xeon).", "r²SCAN relaxation in our DFT code, 128 runs (162 atoms): 117 to 657 s each on 16 vCPUs (AMD EPYC, Intel Xeon).", "HSE06 single point in our DFT code, 3 runs (162 atoms): 577 to 1,061 s each on 16 vCPUs (AMD EPYC, Intel Xeon)."]}